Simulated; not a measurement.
{"formula": "C5H7N3O2", "space_group": "P2_1/c", "property": "Bader charges", "method": {"name": "r²SCAN+rVV10, with Bader's analysis of the density", "program": "our DFT code", "known_error": "In our tests on over 100 crystals, our DFT code's and VASP's mean charges of an element differed by 0.01 e in the median, and by about 0.3 e at most, in perchlorates, where our DFT code's match a calculation with all the electrons."}, "notes": ["Sites are numbered by element in the order of the structure's list, and are given only where an element's atoms differ by 0.05 e or more.", "A Bader charge is not an oxidation state: in a salt it's usually smaller, and in an alloy it also counts how the atoms share the space.", "Our own script averages the atoms' charges, and gives any maximum of the density on a bond between two like atoms of a non-metal or metalloid to those atoms.", "The remaining notes are on the crystal's structure and ground state.", "In a crystal of molecules, the gap in r²SCAN+rVV10 was typically 35 to 45% narrower than by G₀W₀ in our tests."], "caution": "The crystal's structure or ground state is in some doubt; see the notes after the results.", "values": {"mean_charges_e": {"C": 0.68, "H": 0.09, "O": -1.19, "N": -0.55}, "charges_of_unlike_sites_e": {"C1": 0.51, "C2": 0.5, "C3": 1.67, "C4": 0.32, "C5": 0.4, "H1": 0.09, "H2": 0.16, "H3": 0.08, "H4": 0.12, "H5": 0.06, "H6": 0.08, "H7": 0.07, "O1": -1.23, "O2": -1.15, "N1": -0.69, "N2": -0.34, "N3": -0.62}, "mean_basin_volumes_Å3": {"C": 8.5, "H": 6.0, "O": 15.4, "N": 12.8}}, "structure": {"cell": {"a": 3.708, "b": 7.778, "c": 21.323, "beta": 92.97}, "sites": [["C", "4e", -0.0177, 0.2153, 0.1423], ["C", "4e", 0.1429, 0.0578, 0.1286], ["C", "4e", 0.2111, 0.5887, 0.6705], ["C", "4e", 0.1936, 0.2271, 0.4859], ["C", "4e", 0.4748, 0.6376, 0.1829], ["H", "4e", -0.0634, 0.2119, 0.4595], ["H", "4e", 0.1227, 0.7392, 0.8144], ["H", "4e", 0.2346, 0.5784, 0.2006], ["H", "4e", 0.3556, 0.1763, 0.9637], ["H", "4e", 0.3321, 0.1038, 0.4884], ["H", "4e", 0.3474, 0.1807, 0.2782], ["H", "4e", 0.3867, 0.0487, 0.347], ["O", "4e", 0.1238, 0.5913, 0.7247], ["O", "4e", 0.3797, 0.7175, 0.6428], ["N", "4e", -0.0203, 0.1872, 0.591], ["N", "4e", 0.135, 0.2139, 0.0489], ["N", "4e", 0.2383, 0.0612, 0.0687]], "relaxed_in": "r²SCAN+rVV10", "starting_structure": "a measured one from the Crystallography Open Database"}, "ground_state": {"method": "r²SCAN+rVV10", "program": "our DFT code", "energy_above_hull_meV_per_atom": 284, "magnetic_order": "none"}, "notes_on_the_results": {"notes": ["The remaining notes are on the crystal's structure and ground state.", "Its volume ends 10% smaller and its cell's a ends 6% shorter than in the measured structure from which it began. The calculation leaves out thermal and zero-point expansion."]}, "run_times": {"this_property": ["Our DFT code, r²SCAN+rVV10 single point with Bader charges (68 atoms, 60 k-points): 43 s on 16 vCPUs (Intel Xeon)."]}}